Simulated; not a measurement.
{"formula": "Ca2Mg3Au2Al", "space_group": "Cm", "property": "electric field gradients and quadrupole couplings", "method": {"name": "r²SCAN", "program": "dft", "known_error": "These runs use's own PAW data, which differ from the ground state's."}, "notes": ["The gradients are for atoms at rest. Vzz is the tensor's principal value of largest size. A coupling is the size of eQVzz/h, for the isotope's tabulated quadrupole moment Q (Stone, IAEA, INDC(NDS)-0833, 2021). A site's number counts its element's sites in the structure's order.", "Spin–orbit coupling is left out, which can move the gradients at and beside Au. In our tests it moved some heavy elements' by next to nothing, and Bi's in Bi₂Se₃ by over half."], "caution": "Some of these results are doubtful; see the notes after them.", "values": {"sites": {"Ca1": {"Vzz_1e21_V_per_m2": 2.79, "asymmetry": 0.86, "isotope": "43Ca", "quadrupole_coupling_size_MHz": 2.76, "highest_NQR_line_MHz": 0.544}, "Ca2": {"Vzz_1e21_V_per_m2": 2.39, "asymmetry": 0.6, "isotope": "43Ca", "quadrupole_coupling_size_MHz": 2.36, "highest_NQR_line_MHz": 0.487}, "Mg1": {"Vzz_1e21_V_per_m2": -1.15, "asymmetry": 0.81, "isotope": "25Mg", "quadrupole_coupling_size_MHz": 5.51, "highest_NQR_line_MHz": 1.5}, "Mg2": {"Vzz_1e21_V_per_m2": 0.9, "asymmetry": 0.97, "isotope": "25Mg", "quadrupole_coupling_size_MHz": 4.33, "highest_NQR_line_MHz": 1.15}, "Mg3": {"Vzz_1e21_V_per_m2": 1.05, "asymmetry": 0.63, "isotope": "25Mg", "quadrupole_coupling_size_MHz": 5.06, "highest_NQR_line_MHz": 1.42}, "Au1": {"Vzz_1e21_V_per_m2": 17.5, "asymmetry": 0.03, "Vzz_axis": "towards a neighbouring Ca", "isotope": "197Au", "quadrupole_coupling_size_MHz": 232, "highest_NQR_line_MHz": 116}, "Au2": {"Vzz_1e21_V_per_m2": -14.9, "asymmetry": 0.68, "Vzz_axis": "at 17° to its shortest bond (to Al)", "isotope": "197Au", "quadrupole_coupling_size_MHz": 197, "highest_NQR_line_MHz": 105}, "Al": {"Vzz_1e21_V_per_m2": 0.99, "asymmetry": 0.7, "isotope": "27Al", "quadrupole_coupling_size_MHz": 3.5, "highest_NQR_line_MHz": 0.974}}}, "structure": {"cell": {"a": 10.604, "b": 4.336, "c": 7.965, "beta": 91.15}, "sites": [["Ca", "2a", 0, 0, 0], ["Ca", "2a", 0.1185, 0, 0.5169], ["Mg", "2a", 0.403, 0, 0.3094], ["Mg", "2a", 0.4097, 0, 0.7013], ["Mg", "2a", 0.7122, 0, 0.196], ["Au", "2a", 0.2806, 0, 0.9929], ["Au", "2a", 0.829, 0, 0.5146], ["Al", "2a", 0.7147, 0, 0.8127]], "relaxed_in": "r²SCAN", "starting_structure": "a calculated one from the Open Quantum Materials Database"}, "ground_state": {"method": "r²SCAN", "program": "dft", "energy_above_hull_meV_per_atom": 17, "magnetic_order": "none"}, "notes_on_the_results": {"notes": ["By Löwdin's projections in the DFT code, Au1's d orbitals hold 9.70 electrons, and dxy + dx²−y² − (dxz + dyz)/2 − dz² is −0.02, with z along the axis of Vzz; Au2's d orbitals hold 9.73 electrons, and dxy + dx²−y² − (dxz + dyz)/2 − dz² is +0.02, with z along the axis of Vzz. These counts move charge from anions to cations, so they compare only between sites with like neighbours, and to about 0.03 electron. A positive imbalance makes Vzz more positive, but uneven p orbitals, which aren't counted, often outweigh it.", "The gradient at Au1 and Au2 is less sure than the known error says. Those of linear gold(I) were 11 to 38% too small, and those of square-planar gold(III) up to 1.9 mm/s off, most of all where the measured one is near zero.", "At Ca1, Ca2, Mg1, Mg2, Mg3 and Al, a coarser mesh of k-points may change the gradient by up to a quarter, or by 0.04 × 10²¹ V/m² where it is small.", "Where the asymmetry is near 1, Vzz's sign and axis say little."]}, "run_times": {"this_property": ["r²SCAN single point with electric field gradients (8 atoms, 2,160 k-points): 54 s on 16 vCPUs (Intel Xeon).", "r²SCAN single point with electric field gradients on a coarser k-mesh as a check (8 atoms, 1,024 k-points): 97 s on 4 vCPUs (Intel Xeon).", "r²SCAN single point (8 atoms, 540 k-points): 21 s on 16 vCPUs (AMD EPYC).", "Together these used 26 vCPU-minutes."]}}